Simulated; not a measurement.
{"formula": "CsSbPo2", "space_group": "P2_1/c", "property": "point defect", "of": {"defect": "Tm on Sb's site"}, "method": {"name": "r²SCAN+rVV10 supercell at one k-point, searched from several starting structures in PBEsol, corrected for its size, and set against HSE06's band edges, with the 4f electrons of Tm held in the core, as many as Tm³⁺ has", "program": "VASP 6.6.1, with our DFT code for the band edges and the permittivity, and pydefect 0.10.1 for the correction", "known_error": "This sort of defect wasn't checked systematically, but donors' levels deeper than 0.1 eV were 0.4 eV from measured ones on average, and anion vacancies' 0.6 eV; any level at which the 4f shell of Tm gains or loses an electron is missing, and so is any charge that needs one; formation energies were 0.5 eV off for Schottky and Frenkel pairs, nearly all in halides, and a like calculation of neutral oxygen vacancies was 0.8 eV off."}, "notes": ["Charges from +2 to −2 were calculated, in a supercell of 48 atoms whose images lie 11.1 Å apart. There, at one mean-value k-point, away from Γ, VASP relaxed 18 defect structures with PBEsol, and then, with r²SCAN+rVV10, the best at each charge that the defect held. A relaxation stops, often at its first step in the second functional, once it is predicted to gain under 4 meV more in the first or 8 meV in the second, and that gain is counted. One that runs out of steps may have up to 50 meV left. The size correction (after Kumagai and Oba) uses a static permittivity of 10 to 34 by axis.", "The 4f electrons of Tm are held in the core, so any band edge, level or trapping that they would bring is left out.", "An electron that might trap itself beside it wasn't sought. Only the nearest neighbours are listed, so longer bonds may be left out.", "The remaining notes are on the crystal's structure and ground state.", "Rough estimates, from structures that learned potentials relaxed, put some other structures of this formula higher, and DFT didn't calculate them.", "Nearly all the compounds of Po from which the hull is built are copies of like elements' compounds, so a missing competing phase is likelier than usual.", "The ground state's band edges weren't searched for again with spin–orbit coupling, so its gap with that may be too wide. The ground state's two gaps alone don't show whether spin–orbit coupling has inverted the bands.", "Without spin–orbit coupling, the gap in r²SCAN+rVV10 of a compound of Pb, Bi or Po can be far wider than the real one, as it is in PbTe and Bi₂Te₃.", "With spin–orbit coupling a gap in r²SCAN+rVV10 is usually too narrow, unless the bands are inverted, so it needn't be nearer the real one than the gap without."], "values": {"host_band_gap_eV": 0.75, "stable_charges": [0], "transition_levels": [], "formation_energy_with_fermi_level_at_valence_band_top_eV": {"+2": 0.96, "0": 0.81, "-1": 1.6, "-2": 2.53}, "formation_energy_with_fermi_level_in_mid_gap_eV": 0.81, "growth_for_these_energies": {"favours_the_defect": "most", "chemical_potentials_from_elements_at_0_K_eV": {"Tm": -3.32, "Sb": 0.0}, "in_equilibrium_with": ["the phases into which the crystal would decompose, in its place", "elemental Sb", "solid Cs₂Po₃ (structure by analogy)", "solid Cs₂Po₅ (structure by analogy)", "solid CsTmPo₂ (structure by analogy)"]}}, "structure": {"cell": {"a": 7.769, "b": 11.117, "c": 8.245, "beta": 103.47}, "sites": [["Cs", "4e", 0.1905, 0.0479, 0.2784], ["Sb", "4e", 0.4099, 0.6716, 0.3715], ["Po", "4e", 0.1449, 0.7564, 0.5354], ["Po", "4e", 0.3229, 0.0782, 0.7883]], "relaxed_in": "r²SCAN+rVV10", "starting_structure": "a guess, made by putting other elements into another crystal's structure, with its cell estimated from like compounds, by learned potentials and a fit to DFT's volumes"}, "ground_state": {"method": "r²SCAN+rVV10", "program": "our DFT code", "energy_above_hull_meV_per_atom": 20, "magnetic_order": "none"}, "notes_on_the_results": {"notes": ["Aligned by the mean electrostatic potential, HSE06's valence-band top lies 0.17 eV below r²SCAN+rVV10's, and its conduction-band bottom 0.10 eV above r²SCAN+rVV10's, whose gap is 0.48 eV with the supercell's settings. These values leave out spin–orbit coupling, which narrows the ground state's gap by 0.19 eV. Unless it is said below, a deep level stays put while those edges move, so its depth changes by that edge's shift.", "The defect is neutral at every Fermi level, with no level in the gap. No positive state was found to be stable in the gap (though the crossing (+2/0) lies only 0.07 eV inside the valence band). No negative state was found to be stable in the gap (though the crossing (0/−1) lies only 0.04 eV inside the conduction band).", "At a charge of 0, it has 5 Po at 2.99 to 3.16 Å, where Sb had 4 Po at 2.87 to 3.25 Å, and lies 0.3 Å off the site, and 2 Po atoms have moved 0.8 Å off their sites.", "At a charge of +2 it or the atoms near it can rearrange, but the best such structure that was found misses being stable by 0.15 eV where it comes nearest: it has 5 Po at 2.99 to 3.11 Å, where Sb had 4 Po at 2.87 to 3.25 Å, and lies 0.7 Å off the site, and 3 Po atoms have moved 0.8 to 1.0 Å off their sites, and two Po have formed a bond of 3.34 Å.", "These energies put the crystal 20 meV per atom above its competing phases of other formulas, which is within the functional's error, so it is taken as level with them, which narrows the chemical potentials' range or fixes them."]}, "run_times": {"this_property": ["Our DFT code, r²SCAN single point (16 atoms, 12 k-points): 47 s on 4 vCPUs (Intel Xeon).", "Our DFT code, r²SCAN single point (16 atoms, 60 k-points): 35 s on 16 vCPUs (Intel Xeon).", "Our DFT code, r²SCAN single point with band energies, 3 runs (16 atoms, 45 k-points): from 19 s (bands at 4 k-points) to 62 s (bands at 100 k-points) on 16 vCPUs (Intel Xeon), summing to 2.1 min.", "Our DFT code, HSE06 single point with band energies (16 atoms, 20 k-points, bands at 5 k-points): 4.0 min on 32 vCPUs (AMD EPYC).", "Our DFT code, r²SCAN DFPT Γ-point phonons, permittivity and Born charges with their ground state (16 atoms, 60 k-points): 2.4 h on 16 vCPUs (Intel Xeon).", "pydefect, finite-size charge corrections, 17 runs: 2 to 4 s each on 4 vCPUs (AMD EPYC), summing to 45 s.", "Its runs, timed or not, include those on the perfect crystal, and any on an element, but not those behind its hull of competing phases."]}}